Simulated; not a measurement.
{"material": "amorphous B₁O₀.₃₃N₀.₇₈ on GaN", "family": "amorphous insulators on GaN and silicon carbide", "design": {"channel": "GaN", "host": "B", "guest": null, "share": 0.1, "nitrogen": 0.7}, "what": "one cell of amorphous B₁O₀.₃₃N₀.₇₈", "formula": "B71N55O24", "method": "Quenched from the melt with the learned potential PET-MAD, which also gave the vibrations, and relaxed with its cell in r²SCAN (our DFT code). The gap with vibrations is from one snapshot, so its difference from the gap at rest is noisy. A gap is at Γ. It passes over one filled level for every 20 anions, and up to as many empty ones that are spread over fewer than ten atoms. The optical permittivity is from r²SCAN in VASP.", "check_against_measurements": {"summary": "Barriers for holes were compared with 18 photoemission values from three groups, mostly of simple oxides on GaN. A change of insulator within one group's values was 0.63 eV off, against 1.03 eV for predicting no change, but among the metal oxides alone it was hardly better than predicting no change. Barriers for electrons failed the same check (1.6 eV off, no better than no change), and oxynitrides, the interface's own dipole and the other properties are unchecked.", "properties": {"barrier for holes": {"bar": "missed, with an error in a change of 0.63 eV, where 0.5 was allowed and predicting no change gives 1.03", "least_change_taken_as_resolved": "0.65 eV"}}, "failed": {"barrier for electrons": "an error in a change of 1.63 eV, against a bar of 0.50 and 1.60 for predicting no change"}}, "known_limit": "Against 12 measured cases on GaN and SiC, ten of this method's conduction edges were within about 0.8 eV, as often high as low. MgO's was about 3 eV too low, and that of an oxide of Al and Ti 1.5 eV too high. So a change in the barrier for electrons between insulators was no better than predicting none.", "caveats": ["By our own rule, a cell is partly crystallised if its cations' strongest Bragg peak is over half a perfect crystal's. Glassy ones have 0.15 to 0.4 of it, and some lie between.", "The hybrid's gaps of these glasses can miss those of real films by about 2 eV either way. Silica's is 9.9 eV against a measured 8.9 (Afanas'ev and Stesmans, 2000), and MgO's barriers on GaN are 2.3 eV for holes and 0.1 for electrons, against a measured 1.2 and 2.8 (Supardan and colleagues, 2019)."], "quench_ps": 14.4, "partly_crystallised": false, "density_g_cm3": 1.766, "optical_permittivity_zz": 2.895, "gap_ev": {"r2scan": 3.909, "hse06": 4.76, "dielectric_dependent_pbe0": 6.397, "dielectric_dependent_pbe0_with_vibrations": 6.165}, "cations": {"B": {"anions_around": 2.958, "median_bond_angstrom": 1.438}}, "largest_force_left_ev_angstrom": 0.036, "structure_from_learned_potential": {"lattice_angstrom": [[12.205, 0.0, 0.0], [0.0, 12.205, 0.0], [0.0, 0.0, 12.205]], "sites_fractional": [["N", 0.7602, 0.9163, 0.6528], ["N", 0.1907, 0.6344, 0.9489], ["B", 0.3575, 0.333, 0.7108], ["B", 0.5676, 0.9463, 0.8687], ["B", 0.0208, 0.9968, 0.7284], ["B", 0.5414, 0.5582, 0.4059], ["N", 0.7738, 0.8187, 0.3332], ["O", 0.2527, 0.9022, 0.4685], ["B", 0.1681, 0.8733, 0.1685], ["O", 0.283, 0.2503, 0.4661], ["N", 0.679, 0.9766, 0.8452], ["N", 0.4349, 0.8559, 0.5324], ["N", 0.3355, 0.396, 0.2888], ["B", 0.0341, 0.236, 0.0542], ["N", 0.0966, 0.7866, 0.2108], ["B", 0.7427, 0.3557, 0.5937], ["N", 0.607, 0.961, 0.5092], ["N", 0.1328, 0.9797, 0.1299], ["N", 0.2738, 0.8663, 0.1122], ["N", 0.3336, 0.286, 0.1158], ["B", 0.7571, 0.4736, 0.9798], ["N", 0.8209, 0.4943, 0.3123], ["B", 0.6645, 0.5785, 0.059], ["B", 0.0064, 0.7601, 0.1403], ["N", 0.8801, 0.1687, 0.5021], ["B", 0.5204, 0.1691, 0.1823], ["B", 0.9029, 0.0164, 0.8591], ["B", 0.5701, 0.2573, 0.5599], ["B", 0.6599, 0.8954, 0.594], ["B", 0.8197, 0.5157, 0.1938], ["O", 0.5242, 0.6684, 0.3665], ["B", 0.4955, 0.7898, 0.6034], ["B", 0.3728, 0.8018, 0.113], ["O", 0.3387, 0.1916, 0.9361], ["B", 0.1591, 0.8639, 0.6661], ["N", 0.13, 0.3065, 0.0783], ["N", 0.9518, 0.0154, 0.6293], ["B", 0.1823, 0.2991, 0.4587], ["N", 0.2728, 0.8231, 0.6525], ["B", 0.373, 0.2926, 0.5163], ["B", 0.5055, 0.6196, 0.7082], ["B", 0.3436, 0.4857, 0.3717], ["B", 0.0479, 0.3891, 0.0569], ["O", 0.873, 0.9172, 0.8176], ["N", 0.121, 0.3403, 0.5458], ["N", 0.3604, 0.3671, 0.8272], ["B", 0.0345, 0.3101, 0.3394], ["O", 0.8052, 0.3591, 0.6904], ["B", 0.3792, 0.2068, 0.0429], ["B", 0.8644, 0.0927, 0.2316], ["N", 0.6542, 0.1007, 0.0052], ["B", 0.8369, 0.8066, 0.2478], ["N", 0.8179, 0.1167, 0.1274], ["B", 0.8026, 0.8961, 0.4036], ["N", 0.0722, 0.5024, 0.0494], ["O", 0.4963, 0.0157, 0.9239], ["N", 0.8381, 0.9709, 0.4743], ["O", 0.9707, 0.0472, 0.2344], ["O", 0.0825, 0.8777, 0.3832], ["O", 0.1314, 0.6926, 0.3874], ["O", 0.2098, 0.9695, 0.935], ["N", 0.5745, 0.6465, 0.7957], ["N", 0.4775, 0.2565, 0.4816], ["B", 0.7022, 0.1229, 0.1091], ["B", 0.4288, 0.4756, 0.5639], ["N", 0.0068, 0.1245, 0.0552], ["B", 0.1057, 0.7144, 0.9674], ["N", 0.9312, 0.5639, 0.184], ["O", 0.6047, 0.7952, 0.6161], ["B", 0.1754, 0.5264, 0.9982], ["N", 0.5952, 0.1279, 0.3903], ["N", 0.0039, 0.2073, 0.6664], ["N", 0.2235, 0.5156, 0.3661], ["B", 0.8511, 0.9597, 0.596], ["N", 0.0175, 0.6939, 0.0448], ["B", 0.9347, 0.5295, 0.3001], ["O", 0.5154, 0.8627, 0.3502], ["B", 0.5176, 0.8976, 0.4541], ["B", 0.0392, 0.0497, 0.1429], ["B", 0.7422, 0.4578, 0.4011], ["B", 0.9839, 0.1858, 0.7831], ["B", 0.2146, 0.9503, 0.0462], ["B", 0.8679, 0.2842, 0.4467], ["B", 0.8397, 0.0837, 0.4335], ["N", 0.4381, 0.7625, 0.0188], ["O", 0.5992, 0.6523, 0.1113], ["N", 0.9963, 0.0738, 0.8162], ["B", 0.2409, 0.3423, 0.0633], ["O", 0.0958, 0.8569, 0.5737], ["N", 0.7919, 0.0969, 0.3246], ["N", 0.7892, 0.3649, 0.4828], ["B", 0.3403, 0.7653, 0.7262], ["B", 0.1466, 0.9037, 0.8694], ["B", 0.1273, 0.5799, 0.3741], ["N", 0.633, 0.1394, 0.1999], ["B", 0.9435, 0.1298, 0.5956], ["B", 0.1423, 0.8807, 0.4771], ["B", 0.3788, 0.3036, 0.2268], ["N", 0.6621, 0.4667, 0.7666], ["N", 0.8094, 0.4021, 0.8986], ["B", 0.6075, 0.08, 0.4978], ["N", 0.3349, 0.7532, 0.8427], ["B", 0.5061, 0.7139, 0.105], ["O", 0.1031, 0.8113, 0.9135], ["B", 0.8875, 0.1069, 0.0353], ["B", 0.2884, 0.6495, 0.8857], ["B", 0.5066, 0.2077, 0.3773], ["B", 0.5385, 0.0869, 0.9988], ["B", 0.0643, 0.2817, 0.6116], ["N", 0.6224, 0.3499, 0.6093], ["N", 0.505, 0.5214, 0.6477], ["O", 0.024, 0.5333, 0.3674], ["N", 0.5281, 0.8372, 0.8466], ["B", 0.3452, 0.2498, 0.8431], ["N", 0.9321, 0.2926, 0.35], ["N", 0.2579, 0.4414, 0.9933], ["B", 0.7581, 0.8967, 0.7841], ["O", 0.898, 0.7959, 0.1646], ["O", 0.4352, 0.7129, 0.6689], ["N", 0.9531, 0.3246, 0.03], ["N", 0.1465, 0.3178, 0.3404], ["O", 0.3459, 0.5583, 0.8568], ["B", 0.4906, 0.7562, 0.3088], ["N", 0.8376, 0.0705, 0.9375], ["B", 0.6363, 0.5565, 0.8377], ["B", 0.4341, 0.7855, 0.903], ["B", 0.901, 0.3315, 0.9244], ["O", 0.9462, 0.2704, 0.8421], ["B", 0.222, 0.4064, 0.3166], ["N", 0.6387, 0.5037, 0.4094], ["B", 0.3195, 0.8601, 0.5474], ["N", 0.6751, 0.5515, 0.9451], ["O", 0.3422, 0.2185, 0.7325], ["N", 0.7493, 0.5028, 0.0999], ["B", 0.326, 0.4537, 0.8955], ["N", 0.4722, 0.146, 0.0769], ["N", 0.4633, 0.2296, 0.2676], ["B", 0.7225, 0.0498, 0.9252], ["N", 0.429, 0.5123, 0.451], ["B", 0.6133, 0.7598, 0.8168], ["B", 0.7611, 0.4048, 0.7852], ["N", 0.3699, 0.3774, 0.6036], ["O", 0.7199, 0.7853, 0.8056], ["N", 0.4438, 0.7526, 0.1992], ["N", 0.1134, 0.924, 0.7536], ["O", 0.6138, 0.1531, 0.5826], ["B", 0.0021, 0.585, 0.0919], ["B", 0.5933, 0.4452, 0.6734], ["B", 0.1, 0.7814, 0.3289], ["B", 0.676, 0.1204, 0.3061]]}, "structure_after_r2scan": {"lattice_angstrom": [[12.127, -0.045, -0.297], [-0.045, 12.119, 0.3], [-0.297, 0.3, 12.314]], "sites_fractional": [["N", 0.7502, 0.92, 0.6636], ["N", 0.1829, 0.6379, 0.9434], ["B", 0.3562, 0.3336, 0.6935], ["B", 0.5604, 0.9435, 0.874], ["B", 0.0163, 0.9991, 0.7424], ["B", 0.5466, 0.5646, 0.4007], ["N", 0.7891, 0.8145, 0.3482], ["O", 0.2417, 0.9208, 0.4624], ["B", 0.1838, 0.8697, 0.1801], ["O", 0.2956, 0.2425, 0.4534], ["N", 0.6714, 0.9748, 0.8516], ["N", 0.4269, 0.8656, 0.5243], ["N", 0.3324, 0.3974, 0.2724], ["B", 0.0351, 0.2272, 0.0533], ["N", 0.1156, 0.7815, 0.2266], ["B", 0.7472, 0.3671, 0.5949], ["N", 0.6001, 0.9714, 0.513], ["N", 0.1431, 0.9779, 0.1423], ["N", 0.2835, 0.8666, 0.1194], ["N", 0.3383, 0.2914, 0.1017], ["B", 0.7536, 0.467, 0.9787], ["N", 0.8222, 0.4949, 0.3088], ["B", 0.6609, 0.5669, 0.0566], ["B", 0.0239, 0.7426, 0.1632], ["N", 0.8766, 0.1695, 0.5067], ["B", 0.5257, 0.1739, 0.1767], ["B", 0.8977, 0.0146, 0.869], ["B", 0.5795, 0.2694, 0.5503], ["B", 0.6506, 0.9006, 0.5993], ["B", 0.8259, 0.4994, 0.1902], ["O", 0.5351, 0.6821, 0.3788], ["B", 0.4852, 0.7954, 0.5989], ["B", 0.3811, 0.8009, 0.114], ["O", 0.3399, 0.1987, 0.927], ["B", 0.1614, 0.8892, 0.6708], ["N", 0.1316, 0.3007, 0.0677], ["N", 0.9417, 0.0186, 0.6462], ["B", 0.1901, 0.2816, 0.449], ["N", 0.2736, 0.8498, 0.6521], ["B", 0.3836, 0.2944, 0.5012], ["B", 0.4935, 0.6221, 0.7029], ["B", 0.3443, 0.4848, 0.3561], ["B", 0.0454, 0.3813, 0.0462], ["O", 0.8652, 0.9151, 0.8311], ["N", 0.1319, 0.3035, 0.539], ["N", 0.3454, 0.3725, 0.8046], ["B", 0.0322, 0.3102, 0.3396], ["O", 0.8096, 0.3771, 0.6925], ["B", 0.382, 0.2118, 0.0338], ["B", 0.8705, 0.0811, 0.2367], ["N", 0.6521, 0.0952, 0.0079], ["B", 0.8559, 0.7776, 0.279], ["N", 0.8199, 0.1028, 0.1317], ["B", 0.8099, 0.8928, 0.4164], ["N", 0.0659, 0.4954, 0.0302], ["O", 0.4905, 0.0098, 0.93], ["N", 0.8361, 0.9694, 0.4877], ["O", 0.9782, 0.0361, 0.2424], ["O", 0.069, 0.8647, 0.392], ["O", 0.1465, 0.6864, 0.4057], ["O", 0.2108, 0.9763, 0.9454], ["N", 0.5596, 0.6451, 0.7954], ["N", 0.4893, 0.2686, 0.4666], ["B", 0.7038, 0.1163, 0.1109], ["B", 0.4283, 0.4805, 0.5491], ["N", 0.0072, 0.1149, 0.0617], ["B", 0.1059, 0.7172, 0.9798], ["N", 0.9445, 0.5257, 0.1807], ["O", 0.5949, 0.7984, 0.6177], ["B", 0.1666, 0.5236, 0.9802], ["N", 0.6086, 0.1392, 0.3874], ["N", 0.9987, 0.2097, 0.6758], ["N", 0.2235, 0.5098, 0.3538], ["B", 0.8428, 0.9605, 0.6095], ["N", 0.0309, 0.6861, 0.0655], ["B", 0.9404, 0.5172, 0.2995], ["O", 0.5139, 0.875, 0.3492], ["B", 0.5124, 0.9096, 0.4511], ["B", 0.0452, 0.0419, 0.1526], ["B", 0.7453, 0.4623, 0.398], ["B", 0.9799, 0.1855, 0.792], ["B", 0.2186, 0.953, 0.0557], ["B", 0.8672, 0.2874, 0.4518], ["B", 0.8425, 0.0822, 0.4394], ["N", 0.4335, 0.7567, 0.0197], ["O", 0.5984, 0.6386, 0.1094], ["N", 0.9928, 0.0719, 0.8284], ["B", 0.2399, 0.3409, 0.0457], ["O", 0.093, 0.8925, 0.5784], ["N", 0.8007, 0.0923, 0.3265], ["N", 0.7935, 0.3703, 0.4863], ["B", 0.3374, 0.7788, 0.7235], ["B", 0.1469, 0.909, 0.8813], ["B", 0.1335, 0.5765, 0.3777], ["N", 0.6382, 0.1406, 0.198], ["B", 0.9363, 0.132, 0.6062], ["B", 0.1323, 0.896, 0.4788], ["B", 0.3816, 0.3086, 0.2135], ["N", 0.661, 0.4755, 0.7611], ["N", 0.807, 0.4029, 0.8982], ["B", 0.615, 0.0906, 0.4968], ["N", 0.3256, 0.7581, 0.8382], ["B", 0.5102, 0.708, 0.1056], ["O", 0.0986, 0.8214, 0.9352], ["B", 0.8866, 0.0992, 0.0414], ["B", 0.2706, 0.6544, 0.8708], ["B", 0.5188, 0.2185, 0.3676], ["B", 0.5354, 0.0833, 0.0005], ["B", 0.0698, 0.2672, 0.613], ["N", 0.6265, 0.3622, 0.6045], ["N", 0.4995, 0.5296, 0.6374], ["O", 0.025, 0.5408, 0.3721], ["N", 0.5184, 0.836, 0.8476], ["B", 0.3442, 0.2544, 0.8304], ["N", 0.9306, 0.298, 0.3579], ["N", 0.2477, 0.4384, 0.9676], ["B", 0.7491, 0.8963, 0.7939], ["O", 0.9168, 0.7459, 0.2062], ["O", 0.4218, 0.719, 0.6648], ["N", 0.9489, 0.3139, 0.0315], ["N", 0.1455, 0.3117, 0.3348], ["O", 0.3104, 0.5643, 0.8229], ["B", 0.501, 0.7663, 0.3108], ["N", 0.8339, 0.0688, 0.9426], ["B", 0.6276, 0.5549, 0.8352], ["B", 0.425, 0.7845, 0.9041], ["B", 0.8958, 0.3264, 0.9255], ["O", 0.9392, 0.2685, 0.8452], ["B", 0.2203, 0.4017, 0.3049], ["N", 0.6419, 0.5071, 0.404], ["B", 0.3133, 0.8795, 0.5426], ["N", 0.6645, 0.5411, 0.944], ["O", 0.3511, 0.218, 0.7244], ["N", 0.7506, 0.4917, 0.097], ["B", 0.3048, 0.4569, 0.8669], ["N", 0.4733, 0.147, 0.0732], ["N", 0.4717, 0.2376, 0.2563], ["B", 0.7176, 0.0464, 0.93], ["N", 0.4308, 0.5144, 0.4352], ["B", 0.601, 0.7579, 0.8186], ["B", 0.7613, 0.4149, 0.7836], ["N", 0.3742, 0.3765, 0.5858], ["O", 0.7093, 0.7828, 0.814], ["N", 0.46, 0.7553, 0.1988], ["N", 0.1138, 0.9289, 0.7642], ["O", 0.6245, 0.1647, 0.5779], ["B", 0.0077, 0.5698, 0.0923], ["B", 0.593, 0.455, 0.6653], ["B", 0.1101, 0.7756, 0.3441], ["B", 0.6849, 0.1233, 0.3051]]}, "run_times": ["r²SCAN and HSE06 on the channel's crystal in our DFT code (4 atoms): 11 s on 16 vCPUs (Intel Xeon).", "melt, quench and vibrations of the glass with PET-MAD, 6 runs (150 atoms): 3,141 to 7,347 s each on 4 vCPUs (AMD EPYC).", "r²SCAN relaxation of the glass in our DFT code, 6 runs (150 atoms): 185 to 853 s each on 16 vCPUs (AMD EPYC, Intel Xeon).", "levels of the glass in our DFT code, once with HSE06 and twice with dielectric-dependent PBE0, 6 runs (150 atoms): 237 to 1,122 s each on 16 vCPUs (AMD EPYC, Intel Xeon).", "melt and quench of the insulator on the channel with PET-MAD, 10 runs (333 atoms): 747 to 1,973 s each on 16 vCPUs (AMD EPYC, Intel Xeon).", "r²SCAN relaxation of the stack in our DFT code, 10 runs (423 atoms): 616 to 1,355 s each on 16 vCPUs (Intel Xeon)."]}